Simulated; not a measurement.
{"formula": "ScS", "space_group": "Fm-3m", "property": "vacancy", "of": {"defect": "Sc vacancy", "charge": 0}, "method": {"name": "r²SCAN supercell, relaxed in a fixed cell", "program": "dft", "known_error": "In 25 pure metals the vacancy's energy was 0.3 eV from the measured one on average and up to 1.1 eV off; no alloy or metallic compound was checked, and of magnetic compounds only two oxides, whose O vacancies were 0.3 and 0.9 eV too high."}, "notes": ["It is in a supercell of 54 atoms that repeats every 11.0 Å.", "In the compound the chemical potential of Sc is at most its element's, and wherever it is lower, the vacancy costs less by as much.", "The remaining notes are on the crystal's structure and ground state.", "A real form can lie above another if it is made at high pressure or temperature. DFT can also misrank two forms, as r²SCAN puts rutile above anatase, and hcp Co above bcc."], "caution": "The crystal's structure or ground state is in some doubt; see the notes after the results.", "values": {"formation_energy_with_its_atom_put_in_its_element_eV": 0.87, "the_same_with_no_atom_moved_eV": 1.14, "element_as": "hcp Sc (space group P6_3/mmc, ferromagnetic in r²SCAN, unlike the real metal; the moments lower it by about 40 meV per atom)", "change_of_net_moment_muB": 0.0}, "structure": {"cell": {"a": 5.209}, "sites": [["Sc", "4a", 0, 0, 0], ["S", "4b", 0.5, 0.5, 0.5]], "relaxed_in": "r²SCAN", "starting_structure": "a calculated one from the Materials Project"}, "ground_state": {"method": "r²SCAN", "program": "dft", "energy_above_hull_meV_per_atom": 16, "magnetic_order": "none"}, "notes_on_the_results": {"notes": ["Relaxing moves the nearest atoms: 6 S by 0.04 Å outwards on average.", "A learned potential (PET-OMat) gave DFT its first guess, and found no other low minimum by pushing the atoms around this vacancy.", "The remaining notes are on the crystal's structure and ground state.", "The crystal lies 16 meV per atom above another structure of this formula, one built by analogy with a form of ScTe, in space group P6_3/mmc."]}, "run_times": {"this_property": ["The learned potential PET-OMat, relaxations of a supercell with a vacancy (53 atoms, 1 defect position): 27 s on 16 vCPUs (AMD EPYC).", "r²SCAN relaxation in a fixed cell, 2 runs (16 k-points): 13 s (54 atoms, 5 steps) and 16 s (53 atoms, 6 steps) on 16 vCPUs (AMD EPYC).", "r²SCAN single point, 3 runs (53 atoms): from 12 s (16 k-points, spin-polarised) to 22 s (6×6×6 k-mesh) on 16 vCPUs (AMD EPYC), summing to 48 s.", "r²SCAN single point, 3 runs: from 3 s (2 atoms, 432 k-points) to 12 s (53 atoms, 16 k-points) on 4 vCPUs (AMD EPYC), summing to 19 s.", "Together these used 29 vCPU-minutes.", "Its runs, timed or not, include those on the perfect crystal, but not any shared ones behind its element's energy."]}}